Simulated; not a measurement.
{"series": "Core levels after adsorption of pyridine on amorphous SiO₂", "what_changes": "how the surface is ended", "about": "These values are gathered from the members' own records, and the series may have further members that aren't given here. A pair of members is compared in the methods that have both. The methods disagree on it if two put it in opposite orders, each by more than any stated margin, and it's otherwise too close to tell if one is within that margin. Signs are counted likewise. A percentage is null where the mean size is within the margin. Agreement between methods doesn't show that they're right.", "quantities": [{"quantity": "N 1s binding energy from the clean face's vacuum level, in eV", "methods_and_checks": ["Plane-wave PAW DFT in VASP 6.6.1, as the difference of total energies with and without a core hole, corrected on a surface for the hole's periodic images. Each functional takes the same structure, which r²SCAN+rVV10 in our DFT code relaxed, mostly from a learned potential's proposal. Each element's binding energies are tied to one measured line, so the functionals' agreement on their size shows little, and it's their changes between members that test them. The runs have a frozen core, and on our test molecules r²SCAN's 2p shifts of Al, Si, P and S were on average 6 to 7% larger than all-electron PySCF's, by up to 0.6 eV, and some metals' were off by as large a share or more. A small shift whose initial- and final-state parts nearly cancel can be off by a larger one. A member with unlike atoms of an element gives the sort that its note names. Unless the quantity names an element, that atom can be of another element from one member to the next, as the one that binds comes first. Outside metals each face has its own zero, its vacuum level, so a change of binding energy between faces includes that of their potentials, and spectra wouldn't show it as it stands. Members can differ in their site and coverage, and their own records have the known errors."], "members": [{"member": "amorphous SiO₂ with 4.1 F per nm²", "note": "1s of N in pyridine, bonded to 2 C, and to Si of the surface; its sort is unchecked against measurements", "r²SCAN": 406.2, "HSE06": 406.27, "PBEsol": 406.27}, {"member": "amorphous SiO₂ with 4.1 OH per nm²", "note": "1s of N in pyridine (which has no bond to the surface), bonded to 2 C; its sort is unchecked against measurements", "r²SCAN": 404.99, "HSE06": 405.02, "PBEsol": 405.04}, {"member": "dried amorphous SiO₂, with strained, exposed Si and 1.4 free OH per nm²", "note": "1s of N in pyridine, bonded to 2 C, and to Si of the surface; its sort is unchecked against measurements", "r²SCAN": 407.01, "HSE06": 407.09, "PBEsol": 407.06}], "agreement": {"margin": 0.1, "all methods": {"on_each_member's_sign": {"agree": 3, "disagree": 0}, "on_each_pair's_order": {"agree": 3, "disagree": 0}}, "HSE06 against r²SCAN": {"on_each_member's_sign": {"agree": 3, "disagree": 0}, "on_each_pair's_order": {"agree": 3, "disagree": 0}, "mean_difference": 0.06, "mean_absolute_difference_as_percent_of_the_mean_size": 0.0, "mean_absolute_difference_in_changes_between_members_as_percent_of_their_mean_size": 2.5}, "PBEsol against r²SCAN": {"on_each_member's_sign": {"agree": 3, "disagree": 0}, "on_each_pair's_order": {"agree": 3, "disagree": 0}, "mean_difference": 0.0567, "mean_absolute_difference_as_percent_of_the_mean_size": 0.0, "mean_absolute_difference_in_changes_between_members_as_percent_of_their_mean_size": 1.0}}}, {"quantity": "shift from free pyridine's N bonded to 2 C, in eV", "methods_and_checks": ["Plane-wave PAW DFT in VASP 6.6.1, as the difference of total energies with and without a core hole, corrected on a surface for the hole's periodic images. Each functional takes the same structure, which r²SCAN+rVV10 in our DFT code relaxed, mostly from a learned potential's proposal. Each element's binding energies are tied to one measured line, so the functionals' agreement on their size shows little, and it's their changes between members that test them. The runs have a frozen core, and on our test molecules r²SCAN's 2p shifts of Al, Si, P and S were on average 6 to 7% larger than all-electron PySCF's, by up to 0.6 eV, and some metals' were off by as large a share or more. A small shift whose initial- and final-state parts nearly cancel can be off by a larger one. A member with unlike atoms of an element gives the sort that its note names. Unless the quantity names an element, that atom can be of another element from one member to the next, as the one that binds comes first. Outside metals each face has its own zero, its vacuum level, so a change of binding energy between faces includes that of their potentials, and spectra wouldn't show it as it stands. Members can differ in their site and coverage, and their own records have the known errors."], "members": [{"member": "amorphous SiO₂ with 4.1 F per nm²", "note": "1s of N in pyridine, bonded to 2 C, and to Si of the surface; counted from free pyridine's N bonded to 2 C; its sort is unchecked against measurements", "r²SCAN": 1.62, "HSE06": 1.65, "PBEsol": 1.59}, {"member": "amorphous SiO₂ with 4.1 OH per nm²", "note": "1s of N in pyridine (which has no bond to the surface), bonded to 2 C; counted from free pyridine's N bonded to 2 C; its sort is unchecked against measurements", "r²SCAN": 0.41, "HSE06": 0.4, "PBEsol": 0.36}, {"member": "dried amorphous SiO₂, with strained, exposed Si and 1.4 free OH per nm²", "note": "1s of N in pyridine, bonded to 2 C, and to Si of the surface; counted from free pyridine's N bonded to 2 C; its sort is unchecked against measurements", "r²SCAN": 2.43, "HSE06": 2.47, "PBEsol": 2.37}], "agreement": {"margin": 0.1, "all methods": {"on_each_member's_sign": {"agree": 3, "disagree": 0}, "on_each_pair's_order": {"agree": 3, "disagree": 0}}, "HSE06 against r²SCAN": {"on_each_member's_sign": {"agree": 3, "disagree": 0}, "on_each_pair's_order": {"agree": 3, "disagree": 0}, "mean_difference": 0.02, "mean_absolute_difference_as_percent_of_the_mean_size": 1.8, "mean_absolute_difference_in_changes_between_members_as_percent_of_their_mean_size": 2.5}, "PBEsol against r²SCAN": {"on_each_member's_sign": {"agree": 3, "disagree": 0}, "on_each_pair's_order": {"agree": 3, "disagree": 0}, "mean_difference": -0.0467, "mean_absolute_difference_as_percent_of_the_mean_size": 3.1, "mean_absolute_difference_in_changes_between_members_as_percent_of_their_mean_size": 1.5}}}, {"quantity": "C 1s binding energy from the clean face's vacuum level, in eV", "methods_and_checks": ["Plane-wave PAW DFT in VASP 6.6.1, as the difference of total energies with and without a core hole, corrected on a surface for the hole's periodic images. Each functional takes the same structure, which r²SCAN+rVV10 in our DFT code relaxed, mostly from a learned potential's proposal. Each element's binding energies are tied to one measured line, so the functionals' agreement on their size shows little, and it's their changes between members that test them. The runs have a frozen core, and on our test molecules r²SCAN's 2p shifts of Al, Si, P and S were on average 6 to 7% larger than all-electron PySCF's, by up to 0.6 eV, and some metals' were off by as large a share or more. A small shift whose initial- and final-state parts nearly cancel can be off by a larger one. A member with unlike atoms of an element gives the sort that its note names. Unless the quantity names an element, that atom can be of another element from one member to the next, as the one that binds comes first. Outside metals each face has its own zero, its vacuum level, so a change of binding energy between faces includes that of their potentials, and spectra wouldn't show it as it stands. Members can differ in their site and coverage, and their own records have the known errors."], "members": [{"member": "amorphous SiO₂ with 4.1 F per nm²", "note": "1s of C in pyridine, bonded to H, N and C; its sort is unchecked against measurements", "r²SCAN": 292.22, "HSE06": 292.31, "PBEsol": 292.21}, {"member": "amorphous SiO₂ with 4.1 OH per nm²", "note": "1s of C in pyridine (which has no bond to the surface), bonded to H, N and C; its sort is unchecked against measurements", "r²SCAN": 291.31, "HSE06": 291.37, "PBEsol": 291.3}, {"member": "dried amorphous SiO₂, with strained, exposed Si and 1.4 free OH per nm²", "note": "1s of C in pyridine, bonded to H, N and C; its own record has a doubt; its sort is unchecked against measurements. Its energy was slow to settle, probably as electrons drifted into a level that the hole pulls down, so every functional's value may include some or all of that transfer.", "r²SCAN": 292.7, "HSE06": 292.83, "PBEsol": 292.66}], "agreement": {"margin": 0.1, "all methods": {"on_each_member's_sign": {"agree": 3, "disagree": 0}, "on_each_pair's_order": {"agree": 3, "disagree": 0}}, "HSE06 against r²SCAN": {"on_each_member's_sign": {"agree": 3, "disagree": 0}, "on_each_pair's_order": {"agree": 3, "disagree": 0}, "mean_difference": 0.0933, "mean_absolute_difference_as_percent_of_the_mean_size": 0.0, "mean_absolute_difference_in_changes_between_members_as_percent_of_their_mean_size": 5.0}, "PBEsol against r²SCAN": {"on_each_member's_sign": {"agree": 3, "disagree": 0}, "on_each_pair's_order": {"agree": 3, "disagree": 0}, "mean_difference": -0.02, "mean_absolute_difference_as_percent_of_the_mean_size": 0.0, "mean_absolute_difference_in_changes_between_members_as_percent_of_their_mean_size": 2.2}}}, {"quantity": "shift from free pyridine's C bonded to H, N and C, in eV", "methods_and_checks": ["Plane-wave PAW DFT in VASP 6.6.1, as the difference of total energies with and without a core hole, corrected on a surface for the hole's periodic images. Each functional takes the same structure, which r²SCAN+rVV10 in our DFT code relaxed, mostly from a learned potential's proposal. Each element's binding energies are tied to one measured line, so the functionals' agreement on their size shows little, and it's their changes between members that test them. The runs have a frozen core, and on our test molecules r²SCAN's 2p shifts of Al, Si, P and S were on average 6 to 7% larger than all-electron PySCF's, by up to 0.6 eV, and some metals' were off by as large a share or more. A small shift whose initial- and final-state parts nearly cancel can be off by a larger one. A member with unlike atoms of an element gives the sort that its note names. Unless the quantity names an element, that atom can be of another element from one member to the next, as the one that binds comes first. Outside metals each face has its own zero, its vacuum level, so a change of binding energy between faces includes that of their potentials, and spectra wouldn't show it as it stands. Members can differ in their site and coverage, and their own records have the known errors."], "members": [{"member": "amorphous SiO₂ with 4.1 F per nm²", "note": "1s of C in pyridine, bonded to H, N and C; counted from free pyridine's C bonded to H, N and C; its sort is unchecked against measurements", "r²SCAN": 0.88, "HSE06": 0.92, "PBEsol": 0.81}, {"member": "amorphous SiO₂ with 4.1 OH per nm²", "note": "1s of C in pyridine (which has no bond to the surface), bonded to H, N and C; counted from free pyridine's C bonded to H, N and C; its sort is unchecked against measurements", "r²SCAN": -0.03, "HSE06": -0.03, "PBEsol": -0.1}, {"member": "dried amorphous SiO₂, with strained, exposed Si and 1.4 free OH per nm²", "note": "1s of C in pyridine, bonded to H, N and C; counted from free pyridine's C bonded to H, N and C; its own record has a doubt; its sort is unchecked against measurements. Its energy was slow to settle, probably as electrons drifted into a level that the hole pulls down, so every functional's value may include some or all of that transfer.", "r²SCAN": 1.36, "HSE06": 1.44, "PBEsol": 1.26}], "agreement": {"margin": 0.1, "all methods": {"on_each_member's_sign": {"agree": 2, "disagree": 0, "too_close_to_tell": 1}, "on_each_pair's_order": {"agree": 3, "disagree": 0}}, "HSE06 against r²SCAN": {"on_each_member's_sign": {"agree": 2, "disagree": 0, "too_close_to_tell": 1}, "on_each_pair's_order": {"agree": 3, "disagree": 0}, "mean_difference": 0.04, "mean_absolute_difference_as_percent_of_the_mean_size": 5.3, "mean_absolute_difference_in_changes_between_members_as_percent_of_their_mean_size": 5.8}, "PBEsol against r²SCAN": {"on_each_member's_sign": {"agree": 2, "disagree": 0, "too_close_to_tell": 1}, "on_each_pair's_order": {"agree": 3, "disagree": 0}, "mean_difference": -0.08, "mean_absolute_difference_as_percent_of_the_mean_size": 10.6, "mean_absolute_difference_in_changes_between_members_as_percent_of_their_mean_size": 2.2}}}, {"quantity": "shift from free pyridine's C bonded to H and 2 C, in eV", "methods_and_checks": ["Plane-wave PAW DFT in VASP 6.6.1, as the difference of total energies with and without a core hole, corrected on a surface for the hole's periodic images. Each functional takes the same structure, which r²SCAN+rVV10 in our DFT code relaxed, mostly from a learned potential's proposal. Each element's binding energies are tied to one measured line, so the functionals' agreement on their size shows little, and it's their changes between members that test them. The runs have a frozen core, and on our test molecules r²SCAN's 2p shifts of Al, Si, P and S were on average 6 to 7% larger than all-electron PySCF's, by up to 0.6 eV, and some metals' were off by as large a share or more. A small shift whose initial- and final-state parts nearly cancel can be off by a larger one. A member with unlike atoms of an element gives the sort that its note names. Unless the quantity names an element, that atom can be of another element from one member to the next, as the one that binds comes first. Outside metals each face has its own zero, its vacuum level, so a change of binding energy between faces includes that of their potentials, and spectra wouldn't show it as it stands. Members can differ in their site and coverage, and their own records have the known errors."], "members": [{"member": "amorphous SiO₂ with 4.1 F per nm²", "note": "1s of C in pyridine, bonded to H and 2 C; counted from free pyridine's C bonded to H and 2 C (the one at 290.70 eV in r²SCAN, 1.39 and 1.39 Å from its heavy neighbours); its sort is unchecked against measurements. Of its like atoms that share a line, only the one with the hole gives the shift. They differ in the gas, so a step to another member can include a change of atom.", "r²SCAN": 0.93, "HSE06": 0.95, "PBEsol": 0.87}, {"member": "amorphous SiO₂ with 4.1 OH per nm²", "note": "1s of C in pyridine (which has no bond to the surface), bonded to H and 2 C; counted from free pyridine's C bonded to H and 2 C (the one at 290.70 eV in r²SCAN, 1.39 and 1.39 Å from its heavy neighbours); its sort is unchecked against measurements. Of its like atoms that share a line, only the one with the hole gives the shift. They differ in the gas, so a step to another member can include a change of atom.", "r²SCAN": -0.14, "HSE06": -0.15, "PBEsol": -0.2}, {"member": "dried amorphous SiO₂, with strained, exposed Si and 1.4 free OH per nm²", "note": "1s of C in pyridine, bonded to H and 2 C; counted from free pyridine's C bonded to H and 2 C (the one at 290.70 eV in r²SCAN, 1.39 and 1.39 Å from its heavy neighbours); its own record has a doubt; its sort is unchecked against measurements. Its energy was slow to settle, probably as electrons drifted into a level that the hole pulls down, so every functional's value may include some or all of that transfer. Of its like atoms that share a line, only the one with the hole gives the shift. They differ in the gas, so a step to another member can include a change of atom.", "r²SCAN": 1.29, "HSE06": 1.33, "PBEsol": 1.19}], "agreement": {"margin": 0.1, "all methods": {"on_each_member's_sign": {"agree": 3, "disagree": 0}, "on_each_pair's_order": {"agree": 3, "disagree": 0}}, "HSE06 against r²SCAN": {"on_each_member's_sign": {"agree": 3, "disagree": 0}, "on_each_pair's_order": {"agree": 3, "disagree": 0}, "mean_difference": 0.0167, "mean_absolute_difference_as_percent_of_the_mean_size": 3.0, "mean_absolute_difference_in_changes_between_members_as_percent_of_their_mean_size": 3.5}, "PBEsol against r²SCAN": {"on_each_member's_sign": {"agree": 3, "disagree": 0}, "on_each_pair's_order": {"agree": 3, "disagree": 0}, "mean_difference": -0.0733, "mean_absolute_difference_as_percent_of_the_mean_size": 9.3, "mean_absolute_difference_in_changes_between_members_as_percent_of_their_mean_size": 2.8}}}, {"quantity": "shift from the substrate's own line, of a surface atom that the species has changed, in eV", "methods_and_checks": ["Plane-wave PAW DFT in VASP 6.6.1, as the difference of total energies with and without a core hole, corrected on a surface for the hole's periodic images. Each functional takes the same structure, which r²SCAN+rVV10 in our DFT code relaxed, mostly from a learned potential's proposal. Each element's binding energies are tied to one measured line, so the functionals' agreement on their size shows little, and it's their changes between members that test them. The runs have a frozen core, and on our test molecules r²SCAN's 2p shifts of Al, Si, P and S were on average 6 to 7% larger than all-electron PySCF's, by up to 0.6 eV, and some metals' were off by as large a share or more. A small shift whose initial- and final-state parts nearly cancel can be off by a larger one. A member with unlike atoms of an element gives the sort that its note names. Unless the quantity names an element, that atom can be of another element from one member to the next, as the one that binds comes first. Outside metals each face has its own zero, its vacuum level, so a change of binding energy between faces includes that of their potentials, and spectra wouldn't show it as it stands. Members can differ in their site and coverage, and their own records have the known errors."], "members": [{"member": "amorphous SiO₂ with 4.1 F per nm²", "note": "2p3/2 of surface Si bonded to F and 3 O, and to N of the species; its sort is unchecked against measurements", "r²SCAN": -0.04, "HSE06": -0.02, "PBEsol": -0.08}, {"member": "dried amorphous SiO₂, with strained, exposed Si and 1.4 free OH per nm²", "note": "2p3/2 of surface Si bonded to 4 O, and to N of the species; its sort is unchecked against measurements", "r²SCAN": 0.28, "HSE06": 0.32, "PBEsol": 0.27}], "agreement": {"margin": 0.1, "all methods": {"on_each_member's_sign": {"agree": 1, "disagree": 0, "too_close_to_tell": 1}, "on_each_pair's_order": {"agree": 1, "disagree": 0}}, "HSE06 against r²SCAN": {"on_each_member's_sign": {"agree": 1, "disagree": 0, "too_close_to_tell": 1}, "on_each_pair's_order": {"agree": 1, "disagree": 0}, "mean_difference": 0.03, "mean_absolute_difference_as_percent_of_the_mean_size": 18.7, "mean_absolute_difference_in_changes_between_members_as_percent_of_their_mean_size": 6.2}, "PBEsol against r²SCAN": {"on_each_member's_sign": {"agree": 1, "disagree": 0, "too_close_to_tell": 1}, "on_each_pair's_order": {"agree": 1, "disagree": 0}, "mean_difference": -0.025, "mean_absolute_difference_as_percent_of_the_mean_size": 15.6, "mean_absolute_difference_in_changes_between_members_as_percent_of_their_mean_size": 9.4}}}]}